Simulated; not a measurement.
{"series": "Responses to fields and strains: HfO2 with n Ce on cation sites, in a cell of 32 formula units, as a (111) film at +2% strain", "what_changes": "the number n", "about": "These values are gathered from the members' own records, and the series may have further members that aren't given here. A pair of members is compared in the methods that have both. The methods disagree on it if two put it in opposite orders, each by more than any stated margin, and it's otherwise too close to tell if one is within that margin. Signs are counted likewise. A percentage is null where the mean size is within the margin. Agreement between methods doesn't show that they're right.", "quantities": [{"quantity": "the polar phase's static permittivity normal to the film", "methods_and_checks": ["DFT, for one domain at 0 K, from structures that the learned potential PET-MAD proposed. Each functional has its own relaxations. Against measurements, the static permittivity of stress-free cells in r²SCAN+rVV10 had errors of −31 to +145% (8 values) in HfO2 and its alloys and −11 to +27% (6 values) in ZrO2 and its alloys."], "members": [{"member": "n = 0 (Hf32O64)", "r²SCAN+rVV10": 21.5, "r²SCAN": 22.3, "PBEsol": 22.9, "LDA": 21.6}, {"member": "n = 2 (Hf30Ce2O64)", "r²SCAN+rVV10": 22.9, "r²SCAN": 23.9, "PBEsol": 24.4, "LDA": 23.0}, {"member": "n = 4 (Hf28Ce4O64)", "r²SCAN+rVV10": 24.1, "r²SCAN": 25.1, "PBEsol": 25.6, "LDA": 24.2}], "agreement": {"margin": 0.2, "all methods": {"on_each_member's_sign": {"agree": 3, "disagree": 0}, "on_each_pair's_order": {"agree": 3, "disagree": 0}}, "r²SCAN against r²SCAN+rVV10": {"on_each_member's_sign": {"agree": 3, "disagree": 0}, "on_each_pair's_order": {"agree": 3, "disagree": 0}, "mean_difference": 0.933, "mean_absolute_difference_as_percent_of_the_mean_size": 4.1, "mean_absolute_difference_in_changes_between_members_as_percent_of_their_mean_size": 7.7}, "PBEsol against r²SCAN+rVV10": {"on_each_member's_sign": {"agree": 3, "disagree": 0}, "on_each_pair's_order": {"agree": 3, "disagree": 0}, "mean_difference": 1.47, "mean_absolute_difference_as_percent_of_the_mean_size": 6.4, "mean_absolute_difference_in_changes_between_members_as_percent_of_their_mean_size": 3.8}, "LDA against r²SCAN+rVV10": {"on_each_member's_sign": {"agree": 3, "disagree": 0}, "on_each_pair's_order": {"agree": 3, "disagree": 0}, "mean_difference": 0.1, "mean_absolute_difference_as_percent_of_the_mean_size": 0.4, "mean_absolute_difference_in_changes_between_members_as_percent_of_their_mean_size": 0.0}}}, {"quantity": "the polar phase's e33, in C/m²", "methods_and_checks": ["DFT, for one domain at 0 K, from structures that the learned potential PET-MAD proposed. Each functional has its own relaxations. Signs are for an axis along the polarisation, as counted from the fluorite structure. This quantity wasn't checked against measurements in HfO2 or ZrO2."], "members": [{"member": "n = 0 (Hf32O64)", "r²SCAN+rVV10": -1.41, "r²SCAN": -1.45, "PBEsol": -1.36, "LDA": -1.36}, {"member": "n = 2 (Hf30Ce2O64)", "r²SCAN+rVV10": -1.46, "r²SCAN": -1.51, "PBEsol": -1.38, "LDA": -1.39}, {"member": "n = 4 (Hf28Ce4O64)", "r²SCAN+rVV10": -1.54, "r²SCAN": -1.68, "PBEsol": -1.44, "LDA": -1.38}], "agreement": {"margin": 0.015, "all methods": {"on_each_member's_sign": {"agree": 3, "disagree": 0}, "on_each_pair's_order": {"agree": 2, "disagree": 0, "too_close_to_tell": 1}}, "r²SCAN against r²SCAN+rVV10": {"on_each_member's_sign": {"agree": 3, "disagree": 0}, "on_each_pair's_order": {"agree": 3, "disagree": 0}, "mean_difference": -0.0767, "mean_absolute_difference_as_percent_of_the_mean_size": 5.2, "mean_absolute_difference_in_changes_between_members_as_percent_of_their_mean_size": 76.9}, "PBEsol against r²SCAN+rVV10": {"on_each_member's_sign": {"agree": 3, "disagree": 0}, "on_each_pair's_order": {"agree": 3, "disagree": 0}, "mean_difference": 0.0767, "mean_absolute_difference_as_percent_of_the_mean_size": 5.2, "mean_absolute_difference_in_changes_between_members_as_percent_of_their_mean_size": 38.5}, "LDA against r²SCAN+rVV10": {"on_each_member's_sign": {"agree": 3, "disagree": 0}, "on_each_pair's_order": {"agree": 2, "disagree": 0, "too_close_to_tell": 1}, "mean_difference": 0.0933, "mean_absolute_difference_as_percent_of_the_mean_size": 6.3, "mean_absolute_difference_in_changes_between_members_as_percent_of_their_mean_size": 84.6}}}, {"quantity": "the polar phase's d33 with its plane clamped, in pm/V", "methods_and_checks": ["DFT, for one domain at 0 K, from structures that the learned potential PET-MAD proposed. Each functional has its own relaxations. Signs are for an axis along the polarisation, as counted from the fluorite structure. This quantity wasn't checked against measurements in HfO2 or ZrO2."], "members": [{"member": "n = 0 (Hf32O64)", "r²SCAN+rVV10": -1.06, "r²SCAN": -1.33, "PBEsol": -0.92, "LDA": -0.6}, {"member": "n = 2 (Hf30Ce2O64)", "r²SCAN+rVV10": -1.5, "r²SCAN": -1.86, "PBEsol": -1.3, "LDA": -0.89}, {"member": "n = 4 (Hf28Ce4O64)", "r²SCAN+rVV10": -1.33, "r²SCAN": -1.85, "PBEsol": -1.02, "LDA": -0.52}], "agreement": {"margin": 0.05, "all methods": {"on_each_member's_sign": {"agree": 3, "disagree": 0}, "on_each_pair's_order": {"agree": 1, "disagree": 1, "too_close_to_tell": 1}}, "r²SCAN against r²SCAN+rVV10": {"on_each_member's_sign": {"agree": 3, "disagree": 0}, "on_each_pair's_order": {"agree": 2, "disagree": 0, "too_close_to_tell": 1}, "mean_difference": -0.383, "mean_absolute_difference_as_percent_of_the_mean_size": 29.6, "mean_absolute_difference_in_changes_between_members_as_percent_of_their_mean_size": 56.8}, "PBEsol against r²SCAN+rVV10": {"on_each_member's_sign": {"agree": 3, "disagree": 0}, "on_each_pair's_order": {"agree": 3, "disagree": 0}, "mean_difference": 0.217, "mean_absolute_difference_as_percent_of_the_mean_size": 16.7, "mean_absolute_difference_in_changes_between_members_as_percent_of_their_mean_size": 38.6}, "LDA against r²SCAN+rVV10": {"on_each_member's_sign": {"agree": 3, "disagree": 0}, "on_each_pair's_order": {"agree": 2, "disagree": 1}, "mean_difference": 0.627, "mean_absolute_difference_as_percent_of_the_mean_size": 48.3, "mean_absolute_difference_in_changes_between_members_as_percent_of_their_mean_size": 79.5}}}, {"quantity": "the monoclinic phase's static permittivity normal to the film, with its long axis (when stress-free) at about 55° to the film's normal, its twofold axis at about 55° to the film's normal and the normal within its obtuse angle", "methods_and_checks": ["DFT, for one domain at 0 K, from structures that the learned potential PET-MAD proposed. Each functional has its own relaxations. Against measurements, the static permittivity of stress-free cells in r²SCAN+rVV10 had errors of −31 to +145% (8 values) in HfO2 and its alloys and −11 to +27% (6 values) in ZrO2 and its alloys."], "members": [{"member": "n = 0 (Hf32O64)", "r²SCAN+rVV10": 19.2, "r²SCAN": 19.6, "PBEsol": 20.1, "LDA": 19.2}, {"member": "n = 2 (Hf30Ce2O64)", "r²SCAN+rVV10": 20.4, "r²SCAN": 20.8, "PBEsol": 21.3, "LDA": 20.3}, {"member": "n = 4 (Hf28Ce4O64)", "r²SCAN+rVV10": 21.7, "r²SCAN": 22.0, "PBEsol": 22.5, "LDA": 21.5}], "agreement": {"margin": 0.2, "all methods": {"on_each_member's_sign": {"agree": 3, "disagree": 0}, "on_each_pair's_order": {"agree": 3, "disagree": 0}}, "r²SCAN against r²SCAN+rVV10": {"on_each_member's_sign": {"agree": 3, "disagree": 0}, "on_each_pair's_order": {"agree": 3, "disagree": 0}, "mean_difference": 0.367, "mean_absolute_difference_as_percent_of_the_mean_size": 1.8, "mean_absolute_difference_in_changes_between_members_as_percent_of_their_mean_size": 4.0}, "PBEsol against r²SCAN+rVV10": {"on_each_member's_sign": {"agree": 3, "disagree": 0}, "on_each_pair's_order": {"agree": 3, "disagree": 0}, "mean_difference": 0.867, "mean_absolute_difference_as_percent_of_the_mean_size": 4.2, "mean_absolute_difference_in_changes_between_members_as_percent_of_their_mean_size": 4.0}, "LDA against r²SCAN+rVV10": {"on_each_member's_sign": {"agree": 3, "disagree": 0}, "on_each_pair's_order": {"agree": 3, "disagree": 0}, "mean_difference": -0.1, "mean_absolute_difference_as_percent_of_the_mean_size": 0.5, "mean_absolute_difference_in_changes_between_members_as_percent_of_their_mean_size": 8.0}}}, {"quantity": "the tetragonal phase's static permittivity normal to the film, with its fourfold axis at about 55° to the film's normal", "methods_and_checks": ["DFT, for one domain at 0 K, from structures that the learned potential PET-MAD proposed. Each functional has its own relaxations. Against measurements, the static permittivity of stress-free cells in r²SCAN+rVV10 had errors of −31 to +145% (8 values) in HfO2 and its alloys and −11 to +27% (6 values) in ZrO2 and its alloys."], "members": [{"member": "n = 2 (Hf30Ce2O64)", "note": "In every method the tetragonal cell has distorted with the cell's own period, and only 7 to 20% of the Hf and Zr that could have eight bonds keep them. That can halve its permittivity.", "r²SCAN+rVV10": 24.1, "r²SCAN": 24.8, "PBEsol": 25.7, "LDA": 24.8}, {"member": "n = 4 (Hf28Ce4O64)", "note": "In every method the tetragonal cell has distorted with the cell's own period, and only 21 to 29% of the Hf and Zr that could have eight bonds keep them. That can halve its permittivity.", "r²SCAN+rVV10": 25.2, "r²SCAN": 25.9, "PBEsol": 27.1, "LDA": 27.0}], "agreement": {"margin": 0.3, "all methods": {"on_each_member's_sign": {"agree": 2, "disagree": 0}, "on_each_pair's_order": {"agree": 1, "disagree": 0}}, "r²SCAN against r²SCAN+rVV10": {"on_each_member's_sign": {"agree": 2, "disagree": 0}, "on_each_pair's_order": {"agree": 1, "disagree": 0}, "mean_difference": 0.7, "mean_absolute_difference_as_percent_of_the_mean_size": 2.8, "mean_absolute_difference_in_changes_between_members_as_percent_of_their_mean_size": 0.0}, "PBEsol against r²SCAN+rVV10": {"on_each_member's_sign": {"agree": 2, "disagree": 0}, "on_each_pair's_order": {"agree": 1, "disagree": 0}, "mean_difference": 1.75, "mean_absolute_difference_as_percent_of_the_mean_size": 7.1, "mean_absolute_difference_in_changes_between_members_as_percent_of_their_mean_size": 27.3}, "LDA against r²SCAN+rVV10": {"on_each_member's_sign": {"agree": 2, "disagree": 0}, "on_each_pair's_order": {"agree": 1, "disagree": 0}, "mean_difference": 1.25, "mean_absolute_difference_as_percent_of_the_mean_size": 5.1, "mean_absolute_difference_in_changes_between_members_as_percent_of_their_mean_size": 100.0}}}]}